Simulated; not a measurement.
{"formula": "Fr2MnBr4", "space_group": "P2_1/m", "property": "electric field gradients and quadrupole couplings", "method": {"name": "r²SCAN+U+rVV10 (U = 1.7 eV on Mn)", "program": "dft", "known_error": "In our tests on 74 crystals, none a known magnet or with a U, 83 quadrupole couplings lay typically 10% from the measured ones, but small ones can be far off, and in four salts with nearly degenerate d orbitals Fe's Mössbauer splittings were mostly 1.6 to 3 times too large."}, "notes": ["The gradients are for atoms at rest. Vzz is the tensor's principal value of largest size. A coupling is the size of eQVzz/h, for the isotope's tabulated quadrupole moment Q (Stone, IAEA, INDC(NDS)-0833, 2021). A site's number counts its element's sites in the structure's order.", "We haven't compared a gradient at Fr1 and Fr2 with measurement, so the known error doesn't cover it.", "The gradients are those of the magnetic state, whose order, uneven filling of the orbitals or slight distortion can give a site a gradient or an asymmetry that the structure's symmetry forbids. Where it makes a site's atoms differ, the largest is given. An NQR line leaves out the hyperfine field of that order, which would split it.", "The values leave out spin–orbit coupling.", "The remaining notes are on the crystal's structure and ground state.", "Nearly all the compounds of Fr from which the hull is built are copies of like elements' compounds, so a missing competing phase is likelier than usual.", "In our tests on five chlorides and bromides, the gap in r²SCAN with a U was up to 1.5 eV too narrow.", "r²SCAN+U+rVV10 can choose the wrong magnetic order, or give one to a crystal that really has none."], "caution": "The crystal's structure or ground state is in some doubt; see the notes after the results.", "values": {"sites": {"Fr1": {"Vzz_1e21_V_per_m2": 3.18, "asymmetry": 0.61}, "Fr2": {"Vzz_1e21_V_per_m2": -12.3, "asymmetry": 0.63}, "Mn": {"Vzz_1e21_V_per_m2": 1.32, "asymmetry": 0.61, "isotope": "55Mn", "quadrupole_coupling_size_MHz": 10.5, "highest_NQR_line_MHz": 2.97}, "Br1": {"Vzz_1e21_V_per_m2": 13.5, "asymmetry": 0.08, "Vzz_axis": "towards a neighbouring Mn", "isotope": "79Br", "quadrupole_coupling_size_MHz": 100, "highest_NQR_line_MHz": 50.3}, "Br2": {"Vzz_1e21_V_per_m2": 15.2, "asymmetry": 0.31, "Vzz_axis": "towards a neighbouring Mn", "isotope": "79Br", "quadrupole_coupling_size_MHz": 113, "highest_NQR_line_MHz": 57.4}, "Br3": {"Vzz_1e21_V_per_m2": 13.1, "asymmetry": 0.06, "Vzz_axis": "towards a neighbouring Mn", "isotope": "79Br", "quadrupole_coupling_size_MHz": 97.5, "highest_NQR_line_MHz": 48.8}}}, "structure": {"cell": {"a": 7.316, "b": 7.673, "c": 10.52, "beta": 110.83}, "sites": [["Fr", "2e", 0.1531, 0.25, 0.3955], ["Fr", "2e", 0.3051, 0.25, 0.9725], ["Mn", "2e", 0.6688, 0.25, 0.7669], ["Br", "2e", 0.8368, 0.25, 0.0247], ["Br", "2e", 0.9082, 0.25, 0.648], ["Br", "4f", 0.4492, 0.509, 0.7058]], "relaxed_in": "r²SCAN+U+rVV10 (U = 1.7 eV on Mn)", "starting_structure": "a guess, made by putting other elements into another crystal's structure, with its cell estimated from like compounds, by learned potentials and a fit to DFT's volumes"}, "ground_state": {"method": "r²SCAN+U+rVV10", "program": "dft", "energy_above_hull_meV_per_atom": 29, "magnetic_order": "antiferromagnetic", "kind_of_order_is_decided_in_this_method": false}, "notes_on_the_results": {"notes": ["By Löwdin's projections, Br1's p orbital along the axis of Vzz holds 1.83 electrons, and the two across it 1.94 each on average; Br2's p orbital along the axis of Vzz holds 1.81 electrons, and the two across it 1.94 each on average; Br3's p orbital along the axis of Vzz holds 1.82 electrons, and the two across it 1.93 each on average. These counts move charge from anions to cations, so they compare only between sites with like neighbours, and to about 0.03 electron. In our tests an imbalance of under 0.2 electron followed the gradient poorly.", "The remaining notes are on the crystal's structure and ground state.", "Another structure of this formula, one built by analogy in space group I4/mmm, lies 13 meV per atom below the crystal.", "The magnetic order is undecided, since the lowest states are too close to rank with confidence.", "The gap depends on the order: in r²SCAN+U+rVV10 and on the same k-points, another state, with a net moment of 5.0 μB per formula unit, has a gap that is 0.36 eV narrower."]}, "run_times": {"this_property": ["r²SCAN+U+rVV10 single point with electric field gradients (28 atoms, 40 k-points, spin-polarised): 94 s on 16 vCPUs (Intel Xeon).", "r²SCAN+U+rVV10 single point (28 atoms, 40 k-points, spin-polarised): 1.9 min on 16 vCPUs (Intel Xeon).", "Together these used 55 vCPU-minutes."]}}